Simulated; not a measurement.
{"material": "amorphous SiO₂/largely crystalline HfO₂ with an oxide layer of 75% La and 25% B", "family": "dipole layers between amorphous silica and largely crystalline hafnia", "design": {"dopant": "B", "codopant": "La", "share": 75}, "added_cations_1e14_per_cm2": {"B": 1.81, "La": 5.44}, "method": "Learned potentials made this structure. NEP89 quenched the two films, and PET-MAD relaxed them, and then, with every mass set to 25 u, melted the middle of the stack at 5000 K, held it at 3200 K for 4.5 ps, cooled it to 1400 K in 9 ps and then to 100 K, and relaxed it. r²SCAN at 500 eV (PAW, Γ point, dipole correction) then relaxed it for up to 12 steps, towards 0.12 eV/Å. Atoms tagged 0 stayed where the potentials put them, and those tagged 2 moved as one body. The undoped stacks' and crystalline oxides' values were calculated beforehand in the DFT code, with the same PAW files. A threshold shift is the vacuum step of a blank, which is the same stack with a layer of HfO₂, less this stack's.", "check_against_measurements": "This method missed its check: for six elements, differences between mean shifts were 0.32 V off, where 0.25 was allowed and predicting no change gives 0.44. That supports a large change's direction, and not its size. The other quantities are unchecked.", "limits": "There is no silicon channel, gate metal or fixed charge, and the layer was put at the interface by hand. The potentials have no explicit long-range electrostatics. PET-MAD's energies favour large dipoles more than r²SCAN's do, so it probably exaggerates differences between layers. The slab's free faces can set its gap. The melt's height is fixed by an assumed volume for each oxide, which the added thickness mostly repeats.", "note": "This is one small glass. Its step scatters from glass to glass by 0.6 to 1.2 V, depending on the layer, so only the mean of many is a prediction. A state's shares are as the DFT code divides it among the atoms, and another division would give other shares.", "zero_of_the_shifts": "The blank only adds HfO₂ to HfO₂, which should shift nothing, yet its vacuum step lies 0.26 ± 0.05 V from that of the stack with no layer, for an unknown cause. So the zero of these shifts is unsure by about that much, and those from the blank were mostly more negative than the measured ones.", "threshold_shift_of_all_cells_V": {"mean": -0.609, "standard_error": 0.068, "cells": 127, "mean_from_the_stack_with_no_layer": -0.345}, "r2SCAN": {"vacuum_step_hafnia_less_silica_eV": -0.214, "slab_gap_eV": 4.345, "highest_filled_state_shares": {"O": 0.94, "Si": 0.01, "Hf": 0.01, "La": 0.04, "B": 0.0}, "lowest_empty_state_shares": {"O": 0.38, "Si": 0.0, "Hf": 0.59, "La": 0.02, "B": 0.01}, "threshold_shift_V": -0.24, "largest_force_left_eV_per_angstrom": 0.379, "dopants": {"B": {"effective_coordination_number": 2.98, "oxygen_bond_angstrom": 1.379, "share_of_its_oxygens_on_Si": 0.0, "share_of_its_oxygens_on_Hf": 0.83}, "La": {"effective_coordination_number": 5.51, "oxygen_bond_angstrom": 2.446, "share_of_its_oxygens_on_Si": 0.56, "share_of_its_oxygens_on_Hf": 0.64}}, "Si_O_Si_bridges": 40, "oxygens_on_one_Si": 16, "O_O_bonds": 0}, "structure_from_the_learned_potentials": {"cell_angstrom": [10.5, 10.5, 30.0], "elements": "O O Si Si Si O O O Si O O Si O O Si O Si O Si Si O O O O O Si O Si O O O O Si O Si Si O O Si O O O O Si O O O O O O Si O O Si O O O O O O Si O Si O Si Si O O O Si Si O O O O O O O Hf O O Hf O Hf O Hf Hf O Hf O Hf Hf O O Hf O O O Hf O O O O O O Hf O O Hf O O Hf O O Hf O Hf O Hf O Hf Hf Hf O Hf O Hf O O O Hf O O O O O O O O O Hf O O Hf La O La O O La O O O O B O La La La O O O O B", "tags": "11100011100110011011101000011110000000100010011110101111001111101011100022111121112122111221121122212221122111211111211112212211121212112211111211111111111111111111", "positions_angstrom": [[10.474, 8.144, 13.972], [7.444, 1.914, 10.61], [9.907, 6.115, 10.388], [5.177, 0.056, 7.151], [10.236, 8.836, 7.536], [8.065, 0.122, 8.85], [4.864, 1.76, 10.526], [0.615, 0.73, 10.309], [7.362, 2.365, 13.872], [1.141, 4.42, 7.93], [4.697, 5.555, 5.97], [1.848, 2.54, 12.38], [8.372, 1.172, 14.272], [2.021, 5.082, 5.565], [1.091, 3.98, 6.364], [10.028, 7.105, 11.652], [6.845, 0.931, 18.43], [6.965, 6.523, 7.113], [7.628, 0.308, 10.395], [4.909, 5.092, 9.823], [0.876, 6.18, 9.64], [5.476, 10.496, 8.714], [8.577, 6.659, 9.579], [4.266, 1.364, 6.751], [8.49, 2.088, 7.121], [3.159, 6.142, 6.096], [2.283, 10.496, 5.78], [4.885, 0.196, 10.183], [9.563, 4.657, 11.015], [2.36, 2.326, 10.842], [5.154, 6.516, 10.52], [9.384, 10.019, 6.74], [2.674, 8.983, 6.294], [4.204, 9.258, 6.871], [2.622, 1.268, 6.764], [8.585, 3.684, 6.777], [8.774, 4.814, 7.957], [2.877, 6.382, 7.683], [2.158, 0.995, 9.946], [6.706, 0.15, 6.544], [2.934, 7.616, 5.412], [1.292, 8.655, 7.125], [8.869, 10.168, 11.228], [8.154, 0.487, 7.272], [1.854, 2.555, 6.185], [5.265, 9.344, 19.972], [3.271, 4.844, 9.666], [2.366, 7.755, 15.766], [5.713, 4.092, 10.892], [9.471, 7.399, 7.344], [6.068, 2.564, 11.231], [7.084, 4.106, 6.186], [0.773, 9.246, 11.764], [9.674, 4.065, 12.526], [6.218, 10.065, 10.965], [4.676, 8.611, 14.536], [10.009, 3.853, 5.931], [5.543, 4.683, 8.334], [4.373, 8.87, 17.055], [2.111, 7.056, 12.722], [3.495, 8.939, 15.64], [6.11, 2.122, 12.795], [10.338, 9.863, 10.577], [2.164, 1.002, 8.323], [0.71, 7.797, 12.54], [2.068, 5.464, 8.746], [0.236, 2.844, 12.471], [3.305, 10.331, 10.347], [8.236, 3.524, 13.06], [8.352, 6.4, 7.976], [6.032, 5.204, 6.86], [10.206, 9.215, 9.117], [9.392, 3.447, 22.944], [1.886, 10.307, 22.325], [9.686, 1.84, 20.887], [0.062, 8.82, 20.523], [7.307, 7.329, 14.082], [6.608, 6.405, 17.059], [3.328, 8.708, 22.773], [7.458, 9.947, 17.997], [2.546, 5.27, 20.52], [9.076, 6.59, 14.713], [9.97, 8.791, 24.588], [5.936, 3.844, 21.779], [1.916, 1.712, 24.25], [3.097, 1.671, 22.587], [8.837, 8.793, 19.218], [5.07, 5.851, 21.728], [3.612, 8.663, 18.957], [4.145, 3.489, 22.739], [8.703, 1.528, 22.739], [0.56, 0.27, 20.646], [7.501, 7.133, 19.099], [6.827, 4.863, 23.484], [5.998, 0.121, 21.622], [7.905, 4.846, 18.337], [9.782, 7.141, 22.702], [7.229, 7.854, 24.515], [5.954, 6.727, 23.563], [5.271, 3.786, 19.824], [9.897, 10.282, 22.448], [1.521, 3.663, 22.45], [1.997, 8.759, 24.403], [6.754, 2.12, 22.389], [1.946, 1.213, 13.333], [0.643, 7.034, 24.163], [1.74, 6.923, 22.465], [2.872, 8.26, 20.848], [6.069, 7.508, 20.59], [10.282, 3.449, 18.843], [1.909, 5.138, 24.473], [3.653, 1.606, 19.215], [1.953, 1.838, 20.78], [0.43, 9.577, 16.739], [0.611, 7.575, 17.008], [8.996, 7.844, 16.298], [8.736, 5.351, 22.704], [7.793, 4.315, 21.04], [1.136, 3.754, 20.349], [4.729, 6.833, 19.19], [1.047, 7.03, 20.389], [3.04, 5.284, 22.764], [0.528, 3.496, 24.144], [2.072, 7.281, 18.532], [8.399, 8.65, 23.11], [9.912, 1.53, 24.432], [4.049, 4.928, 18.88], [10.092, 7.251, 18.739], [10.236, 5.169, 13.575], [7.396, 10.444, 23.108], [6.128, 4.811, 15.743], [9.933, 5.321, 24.484], [0.33, 5.897, 16.008], [5.413, 8.499, 22.326], [7.436, 6.926, 22.092], [5.251, 1.134, 18.058], [3.958, 6.874, 23.825], [4.324, 0.131, 23.011], [8.198, 4.96, 15.482], [1.766, 3.402, 15.652], [8.412, 3.162, 19.488], [7.745, 9.069, 20.878], [4.579, 4.472, 17.012], [0.704, 10.38, 24.038], [10.046, 3.64, 16.451], [4.94, 5.529, 14.338], [2.267, 5.495, 14.513], [6.417, 2.912, 15.107], [4.516, 1.456, 20.947], [6.674, 8.588, 16.061], [10.088, 0.071, 18.733], [10.393, 1.295, 16.607], [10.449, 5.337, 20.889], [2.86, 10.417, 15.469], [7.389, 6.077, 18.156], [7.762, 2.158, 17.855], [3.455, 2.12, 15.004], [0.111, 0.135, 14.428], [5.331, 7.126, 12.73], [2.651, 3.341, 18.816], [2.543, 10.446, 19.086], [2.809, 3.619, 13.098], [7.099, 1.187, 20.035], [10.482, 0.201, 17.386]]}, "structure_after_r2SCAN": {"cell_angstrom": [10.5, 10.5, 30.0], "elements": "O O Si Si Si O O O Si O O Si O O Si O Si O Si Si O O O O O Si O Si O O O O Si O Si Si O O Si O O O O Si O O O O O O Si O O Si O O O O O O Si O Si O Si Si O O O Si Si O O O O O O O Hf O O Hf O Hf O Hf Hf O Hf O Hf Hf O O Hf O O O Hf O O O O O O Hf O O Hf O O Hf O O Hf O Hf O Hf O Hf Hf Hf O Hf O Hf O O O Hf O O O O O O O O O Hf O O Hf La O La O O La O O O O B O La La La O O O O B", "tags": "11100011100110011011101000011110000000100010011110101111001111101011100022111121112122111221121122212221122111211111211112212211121212112211111211111111111111111111", "positions_angstrom": [[10.849, 8.304, 13.835], [7.498, 2.022, 10.619], [9.912, 6.102, 10.431], [5.177, 0.056, 7.151], [10.236, 8.836, 7.536], [8.065, 0.122, 8.85], [4.94, 1.952, 10.366], [0.615, 0.853, 10.296], [7.182, 2.5, 13.929], [1.141, 4.42, 7.93], [4.697, 5.555, 5.97], [2.088, 2.841, 12.168], [7.558, 1.041, 14.456], [2.021, 5.082, 5.565], [1.091, 3.98, 6.364], [10.104, 7.131, 11.678], [6.988, 1.652, 17.964], [6.965, 6.523, 7.113], [7.662, 0.411, 10.399], [4.923, 5.219, 9.773], [0.862, 6.147, 9.653], [5.476, 10.496, 8.714], [8.599, 6.643, 9.59], [4.266, 1.364, 6.751], [8.49, 2.088, 7.121], [3.159, 6.142, 6.096], [2.283, 10.496, 5.78], [4.905, 0.359, 10.163], [9.527, 4.673, 11.116], [2.338, 2.607, 10.566], [5.183, 6.702, 10.288], [9.384, 10.019, 6.74], [2.674, 8.983, 6.294], [4.204, 9.258, 6.871], [2.622, 1.268, 6.764], [8.585, 3.684, 6.777], [8.774, 4.814, 7.957], [2.877, 6.382, 7.683], [2.159, 1.142, 9.926], [6.706, 0.15, 6.544], [2.934, 7.616, 5.412], [1.292, 8.655, 7.125], [8.911, 10.253, 11.212], [8.154, 0.487, 7.272], [1.854, 2.555, 6.185], [5.393, 10.111, 19.564], [3.294, 4.921, 9.668], [2.649, 8.136, 15.504], [5.803, 4.289, 10.836], [9.471, 7.399, 7.344], [6.106, 2.75, 11.14], [7.084, 4.106, 6.186], [0.9, 9.301, 11.583], [9.786, 4.051, 12.603], [6.223, 10.228, 10.987], [4.892, 9.044, 14.165], [10.009, 3.853, 5.931], [5.543, 4.683, 8.334], [4.627, 9.524, 16.684], [2.317, 7.132, 12.458], [3.764, 9.311, 15.317], [6.023, 2.426, 12.727], [10.366, 9.959, 10.518], [2.164, 1.002, 8.323], [0.917, 7.859, 12.366], [2.068, 5.464, 8.746], [0.452, 2.923, 12.488], [3.33, 10.535, 10.402], [8.492, 3.296, 13.268], [8.352, 6.4, 7.976], [6.032, 5.204, 6.86], [10.206, 9.215, 9.117], [9.498, 4.206, 22.536], [1.992, 11.066, 21.917], [9.812, 2.604, 20.48], [0.186, 9.569, 20.112], [7.634, 7.811, 13.64], [6.688, 7.185, 16.582], [3.435, 9.467, 22.366], [7.608, 10.653, 17.602], [2.608, 6.021, 20.179], [9.233, 6.955, 14.433], [10.077, 9.55, 24.18], [6.026, 4.606, 21.366], [2.023, 2.472, 23.842], [3.204, 2.43, 22.179], [8.981, 9.485, 18.813], [5.18, 6.606, 21.33], [3.753, 9.435, 18.557], [4.252, 4.248, 22.332], [8.809, 2.287, 22.331], [0.661, 1.023, 20.247], [7.608, 7.866, 18.665], [6.933, 5.622, 23.076], [6.094, 0.894, 21.215], [7.63, 5.514, 17.947], [9.889, 7.9, 22.295], [7.335, 8.613, 24.107], [6.06, 7.486, 23.155], [5.219, 4.523, 19.437], [10.003, 11.041, 22.04], [1.628, 4.422, 22.042], [2.104, 9.518, 23.996], [6.859, 2.871, 21.955], [2.467, 1.459, 12.943], [0.749, 7.793, 23.756], [1.846, 7.682, 22.057], [2.986, 9.05, 20.442], [6.198, 8.281, 20.178], [10.284, 4.247, 18.433], [2.015, 5.897, 24.065], [3.8, 2.458, 18.8], [2.06, 2.58, 20.363], [0.706, 10.022, 16.518], [0.792, 7.999, 16.69], [9.223, 8.288, 15.932], [8.842, 6.11, 22.297], [7.873, 5.07, 20.623], [1.168, 4.476, 19.961], [4.868, 7.59, 18.825], [1.16, 7.758, 20.029], [3.146, 6.043, 22.356], [0.635, 4.255, 23.736], [2.261, 7.888, 18.205], [8.505, 9.41, 22.702], [10.019, 2.29, 24.024], [4.026, 5.762, 18.54], [10.237, 7.89, 18.414], [10.326, 5.2, 13.599], [7.502, 11.203, 22.7], [6.248, 5.39, 15.579], [10.039, 6.08, 24.077], [0.616, 6.231, 15.834], [5.519, 9.258, 21.918], [7.546, 7.697, 21.689], [5.39, 1.921, 17.605], [4.065, 7.633, 23.417], [4.43, 0.891, 22.604], [8.287, 5.402, 15.252], [2.152, 3.664, 15.383], [8.426, 3.919, 19.05], [7.889, 9.82, 20.446], [4.519, 5.291, 16.657], [0.811, 11.14, 23.63], [10.261, 4.007, 16.021], [5.203, 6.003, 14.039], [2.666, 5.799, 14.439], [6.305, 3.394, 14.99], [4.617, 2.21, 20.544], [7.03, 9.422, 15.486], [10.247, 0.803, 18.293], [10.542, 1.649, 15.995], [10.528, 6.075, 20.554], [2.981, 10.714, 15.05], [7.356, 6.834, 17.73], [7.962, 2.837, 17.369], [3.857, 2.461, 14.704], [0.847, 0.303, 14.132], [5.625, 7.574, 12.414], [2.649, 4.141, 18.446], [2.776, 11.249, 18.599], [3.013, 3.978, 12.808], [7.198, 1.978, 19.568], [10.67, 0.71, 16.965]]}, "run_times": ["melt and quench of 2 cells with the learned potential PET-MAD, 64 runs (164 atoms): 2,073 to 5,187 s each on 4 vCPUs (AMD EPYC, Intel Xeon).", "r²SCAN relaxation, 127 runs (164 atoms): 141 to 1,256 s each on 16 vCPUs (AMD EPYC, Intel Xeon).", "HSE06 single point, 4 runs (164 atoms): 614 to 1,033 s each on 16 vCPUs (Intel Xeon)."]}